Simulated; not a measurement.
{"formula": "Ba3Ti4O9", "space_group": "C2", "property": "band gap", "method": {"name": "HSE06, without phonons or spin–orbit coupling", "program": "dft", "known_error": "In our tests on seven magnetic oxides of Ti or V, HSE06's gap was 0.9 to 2.2 eV wider than the measured one."}, "notes": ["Whether the gap is direct is judged in the zone of the magnetic cell, which is twice as large as the crystal's primitive cell and folds its bands.", "HSE06 can hold up moments and open a false gap in a compound that is really a metal, as many with one d electron or a mixed valence are.", "The remaining notes are on the crystal's structure and ground state.", "r²SCAN+U can choose the wrong magnetic order, or give one to a crystal that really has none.", "A U can give moments to a compound with one d electron that really has none, as it does the metal SrVO₃, and VO₂, whose ions really pair.", "With a U, an order of the d orbitals can distort a crystal far more than it really does."], "caution": "The crystal's structure or ground state is in some doubt; see the notes after the results.", "structure": {"cell": {"a": 9.868, "b": 5.655, "c": 8.401, "beta": 112.56}, "sites": [["Ba", "2a", 0, 0, 0], ["Ba", "4c", 0.0742, 0.5043, 0.731], ["Ti", "4c", 0.1588, 0.0116, 0.4824], ["Ti", "4c", 0.2198, 0.5019, 0.1551], ["O", "2a", 0, 0.5063, 0], ["O", "4c", 0.0576, 0.0009, 0.6664], ["O", "4c", 0.1999, 0.7495, 0.3267], ["O", "4c", 0.2056, 0.2644, 0.3409], ["O", "4c", 0.2495, 0.7617, 0.9952]], "relaxed_in": "r²SCAN+U (U = 1.4 eV on Ti)", "starting_structure": "a calculated one from the Open Quantum Materials Database"}, "values": {"band_gap_eV": 1.67, "gap_type": "indirect, but nearly direct", "least_direct_gap_eV": 1.69, "sizes_of_the_largest_moments_within_atomic_spheres_μB": {"Ti": 0.65}}, "ground_state": {"method": "r²SCAN+U", "program": "dft", "energy_above_hull_meV_per_atom": 57, "band_gap_eV": 0.9, "magnetic_order": "antiferromagnetic"}, "notes_on_the_results": {"notes": ["The remaining notes are on the crystal's structure and ground state.", "The crystal's relaxation began in space group R-3m with 16 atoms in the primitive cell, and didn't keep that symmetry.", "The lowest calculated mixture of competing phases rests on the fitted energy of Ti, with which that metal's compounds are usually off by 0.1 eV for each of its atoms, and seldom by over 0.3. Alloys and other metal-rich compounds of Ti are left out in r²SCAN+U, and one of them might lower the mixture."]}, "run_times": {"this_property": ["HSE06 single point with band energies (32 atoms, 16 k-points, bands at 1 k-point, spin-polarised): 2.5 min on 16 vCPUs (AMD EPYC)."]}}